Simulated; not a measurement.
{"step": "H2* → 2 H*", "covered_by": "CH2CHCH2*, 3 in the cell, or 2.8 a nm²", "face": "Rh(211)", "about": "Part of a network of reactions for the thermal atomic layer deposition of Rh on itself. The slab was cut from the crystal at rev-vdW-DF2's lattice (a = 3.811 Å), and is 8.4 Å thick, with its lowest 50% of atoms held. It has (111) terraces three atoms wide, between (100) steps. In rev-vdW-DF2's tests of this slab with Cl, CO and an adatom, a finer k-mesh than the energies' moved an energy of adsorption by up to 0.02 eV (1.3%), a wider cell (where the site was the same) by 0.006 eV (0.4%), and more held layers by 0.03 eV (1.7%), where the percentages are of those energies' mean size. The clean slab has no moment in rev-vdW-DF2, but r²SCAN+rVV10 has a magnetic state that is 2 meV an atom lower, which isn't used.", "method": "Plane-wave PAW DFT in our DFT code. rev-vdW-DF2 made the structures and vibrations, from starts that learned potentials proposed, and r²SCAN+rVV10, optB88-vdW and RPBE are single points on those structures. optB88-vdW is close kin to rev-vdW-DF2, so their agreement shows little. RPBE has no dispersion, so it binds large fragments too weakly, to the slab and to each other. A star marks what is adsorbed. Energies are electronic, with no zero-point energy unless they say so. PET-MAD ran with D3 dispersion. The slab is Rh72, with its lowest 36 atoms held, in a cell of 1.07 nm² by 25 Å, with a dipole correction. Its k-mesh is 2×2 shifted for structures and 3×3 for energies, which are extrapolated from a Gaussian smearing of 0.2 eV. Each energy had a search for lower electronic states. rev-vdW-DF2's also tested for a magnet, and the other methods have spin only where it found one. In a bond or a structure the slab's atoms are marked (s) and the layer's (l), and z is from the slab's highest atom under the layer alone. Atoms count as bonded within 1.22 times the sum of their covalent radii plus 0.1 Å, and hollows of different stacking aren't told apart. Wavenumbers are with the slab held still, so by the reduced mass the stretch of a bond to one of its atoms is too low, by up to about half where that atom is much the lighter. The layer is held still too, so the stretch of a heavy atom's bond to one of its light atoms can be several times too low. The layer's copies are spectators, and whatever the equation names is added to them. Every structure has that same count, which stay whole on the slab but are arranged anew, and its energy is taken against the layer alone, as its own search arranged it, which needn't be the lowest way. What is added can squeeze the spectators into the rest of a small cell, which can cost more than on a wide face at this coverage. Only a metal atom that is added, bare or in a complex, may bond to spectators, and not if one of its ligands is their like. Any other bond to one counts as another species, and so as another step. Whether such a layer would form, or last at a process's temperature, isn't tested here. Each reactant and product is at its lowest found, in a cell of its own with the whole layer. But H2* was sought by landing the free molecule, so a lower form may lie behind a barrier. A path may pass through such a form, and the values still count from the given one.", "the_layer_alone_in_rev-vdW-DF2": {"copies_by_their_bonds": {"C to 1 Rh (×3)": 3}}, "search": "The learned potential PET-MAD began 18 scans and 40 guesses with the bonds half made, tried tops in 64 further arrangements of the spectators, and refined the lowest. DFT tried 3 of its lowest paths, and a lower one may exist. Moves between sites, of the spectators too, are taken to be faster than the step.", "known_errors": ["Against 15 barriers of small molecules on Ru, Rh, Ir and NiAl, derived from measurements (three are those of functionals that match molecular beams, one of them RPBE), the mean absolute error was 0.41 eV (46% of the mean size) in rev-vdW-DF2, 0.50 (55%) in r²SCAN+rVV10, 0.35 (39%) in optB88-vdW and 0.16 (18%) in RPBE. On average rev-vdW-DF2 put the 7 from the gas 0.56 eV (77%) too low, the 5 splittings on the surface 0.29 eV (31%) too low and the 3 recombinations 0.28 eV (22%) too high. In rev-vdW-DF2, 29 differences between them of over 0.2 eV (0.87 on average) were 58% off, and 86% had the right sign. So rev-vdW-DF2 missed our pass mark (0.2 eV and 25%, with differences under 50% off and 85% right in sign). RPBE met it. Trends between faces are barely tested. No measured case had a halogen, a precursor or a large ligand, or was on Mo or a silicide.", "That check is of clean faces. Among spectators only two values were checked, water's binding among O on Ru and CO's barrier to burning among O on Rh (with 0.44 of a layer, against the measured 0.5), and the mean absolute error was 0.18 eV (20% of the mean size) in rev-vdW-DF2, 0.33 (37%) in r²SCAN+rVV10, 0.18 (21%) in optB88-vdW and 0.27 (30%) in RPBE. These are too few for a pass.", "A lower arrangement may exist. A fragment that is no step's reactant has seldom had such a start.", "Of 161 random states and tops on covered faces, a search twice as long from another seed found one lower by over 0.1 eV for 29 (18%), by 1.12 eV at most, and only a higher one for 25. It found one for 1 of the 2 that had none.", "In 14 random cases with no spin in the narrower cells, VASP's r²SCAN+rVV10 gave the saddles' heights over their two ends within 0.008 eV of this program's on average (1.0% of their mean size), and 0.04 eV at worst."], "outcome": "The top is a saddle that was converged on DFT's forces, with a negative curvature along its mode. DFT relaxations from its two sides gave the structures before and after it. Those could stop at 0.05 eV/Å, so either may be a shelf and no true minimum.", "top_above_the_reactants_eV": {"covered": {"r²SCAN+rVV10": 0.22, "optB88-vdW": 0.36, "RPBE": 0.5}, "clean": {"rev-vdW-DF2": 0.01, "r²SCAN+rVV10": 0.0, "optB88-vdW": 0.03, "RPBE": 0.02}}, "top_above_the_free_molecule_eV": {"covered": {"r²SCAN+rVV10": -0.27, "optB88-vdW": 0.1, "RPBE": 0.46, "signs": "differ"}, "clean": {"rev-vdW-DF2": -0.58, "r²SCAN+rVV10": -0.76, "optB88-vdW": -0.5, "RPBE": -0.36}}, "top_above_the_products_eV": {"covered": {"r²SCAN+rVV10": 0.87, "RPBE": 0.98}, "clean": {"rev-vdW-DF2": 0.55, "r²SCAN+rVV10": 0.6, "optB88-vdW": 0.55, "RPBE": 0.5}}, "reaction_energy_eV": {"covered": {"rev-vdW-DF2": -0.55, "r²SCAN+rVV10": -0.65, "optB88-vdW": -0.47, "RPBE": -0.47, "range": "0.18 eV, 34% of their mean size (0.18 eV without RPBE)", "signs": "agree"}, "clean": {"r²SCAN+rVV10": -0.6, "optB88-vdW": -0.52, "RPBE": -0.48}}, "rise_of_the_top_from_the_clean_face_eV": {"r²SCAN+rVV10": 0.49, "optB88-vdW": 0.6, "RPBE": 0.82, "signs": "agree"}, "entrance": "PET-MAD pressed the molecule through the layer onto the slab and lifted it off in several ways, and DFT relaxed only the highest point of the lowest one or two, with the height of its centre held and springs that keep its bonds from stretching far, which can raise it. A point whose layer then moved by over 0.8 Å is passed over, so the easiest way in may be lower. It lay 4.9 Å from the slab, and at -0.05 eV against the free molecule in rev-vdW-DF2. So no clear barrier over the gas was seen, but the potential may hide one further in. The layer moved by up to 0.5 Å in that relaxation, so a point further in may lie higher.", "rates": {"about": "By transition-state theory, at kT/h over the highest in free energy of the top and the two sides, with no tunnelling, diffusion or count of equivalent paths. Where two fragments meet, a constant is per site, and is to be multiplied by both coverages. The adsorbate's atoms vibrate harmonically on a rigid slab, with imaginary modes and those under 50 cm⁻¹ raised to that, which understates the entropy of what is loosely bound. They leave out the layer's own vibrations and the entropy of its arrangements.", "°C": [200, 300, 400], "forward": {"rev-vdW-DF2_zero_point_change_to_the_top_eV": -0.06, "rev-vdW-DF2_prefactor_over_the_top_at_300_°C_per_s": "2.0e+13", "log10_rate_constant_per_s": {"rev-vdW-DF2": [10.8, 11.3, 11.6], "r²SCAN+rVV10": [11.5, 11.9, 12.2], "optB88-vdW": [10.0, 10.6, 11.1], "RPBE": [8.5, 9.4, 10.0], "range": [3.0, 2.5, 2.2], "range_without_RPBE": [1.5, 1.3, 1.1]}}, "backward": {"rev-vdW-DF2_zero_point_change_to_the_top_eV": -0.04, "rev-vdW-DF2_prefactor_over_the_top_at_300_°C_per_s": "1.1e+14", "log10_rate_constant_per_s": {"rev-vdW-DF2": [5.4, 7.0, 8.2], "r²SCAN+rVV10": [5.1, 6.8, 8.0], "optB88-vdW": [5.4, 7.1, 8.2], "RPBE": [3.9, 5.8, 7.2], "range": [1.5, 1.3, 1.0], "range_without_RPBE": [0.3, 0.3, 0.2]}}, "from_the_gas": {"about": "Of an ideal gas that is trapped at every collision, and then either leaves or takes this step, on 15 sites a nm². It assumes a free way to where the path begins, which may be a ready hole in the layer, so the real chance may be orders of magnitude lower.", "collisions_per_site_and_s_at_10_Pa": [57000.0, 52000.0, 48000.0], "log10_chance_per_collision_if_the_way_in_is_free": {"rev-vdW-DF2": [-0.5, -0.5, -0.5], "r²SCAN+rVV10": [0.0, 0.0, 0.0], "optB88-vdW": [-1.8, -1.6, -1.4], "RPBE": [-5.7, -4.7, -4.1], "range": [5.7, 4.7, 4.1], "range_without_RPBE": [1.8, 1.6, 1.4]}}}, "in_rev-vdW-DF2": {"apart": {"H2*": "H to 1 Rh (×2)", "H*": "H to 3 Rh"}, "along_the_path": {"before": {"eV_against_the_top_on_the_structures_mesh": -0.01, "parting_H1–H2_Å": 0.96, "bonded": "H to 1 Rh (×2)"}, "top": {"eV_against_the_top_on_the_structures_mesh": 0.0, "parting_H1–H2_Å": 1.12, "bonded": "H to 1 Rh (×2)"}, "after": {"eV_against_the_top_on_the_structures_mesh": -0.58, "parting_H1–H2_Å": 3.11, "bonded": "H to 3 Rh (×2)"}}, "at_the_top": {"bonds_to_the_slab_Å": {"H1–Rh(s)": [1.62], "H2–Rh(s)": [1.61]}, "bader_charge_e": -0.02, "bader_charges_e": {"H1": -0.01, "H2": -0.02}, "work_function_eV": {"the_layer_alone": 4.25, "with_it": 4.14}, "wavenumbers_cm-1": "633i 107 174 323 1904 1948", "to_the_nearest_spectators_Å": ["H2–H(l) 2.55", "H1–H(l) 2.73", "H2–C(l) 4.07"], "structure_Å": "H1 0.00 0.00 0.73; H2 0.74 -0.84 0.79; Rh(s) 0.84 -0.13 -0.65; H(l) 0.36 -3.08 1.95; H(l) -1.89 -1.47 2.05; C(l) 3.56 1.98 1.60"}}, "doubts": ["Some of these results are doubtful; see the notes after them."], "notes_on_the_results": {"doubts": ["In rev-vdW-DF2 1 of 6 starts of H2* didn't stay as they were. The lowest of those became 2 H*, 0.24 eV below the given state, which may be short-lived.", "On PET-MAD 13 of 56 starts of H2* broke up, so it may split where it reaches the slab, as most of those starts put it in a ready hole in the layer. Its state is only the lowest that stayed whole.", "On PET-MAD 13 of 40 starts of H2* on the clean face broke up, so it may split as it lands. Its state is only the lowest that stayed whole."]}, "run_times": ["a search for a fragment's layers with the learned potential PET-MAD (152 atoms): 5,100 s on 16 vCPUs (AMD EPYC).", "anneals by molecular dynamics, and relaxations with a learned potential, and not DFT (96 atoms): 37 s on one shared H100.", "relaxations with a learned potential, and not DFT (96 atoms): 2 s on one shared H100.", "rev-vdW-DF2 relaxation of a slab in our DFT code, 4 runs (96 atoms): 194 to 557 s each on 16 vCPUs (AMD EPYC).", "rev-vdW-DF2 single point on a slab in our DFT code, with a search for lower electronic states, 4 runs (96 to 98 atoms): 27 to 691 s each on 16 vCPUs (AMD EPYC, Intel Xeon).", "a search for a fragment's poses with the learned potential PET-MAD (74 atoms): 279 s on 16 vCPUs (AMD EPYC).", "a search for a step's saddles with the learned potential PET-MAD, 2 runs (74 to 98 atoms): 932 to 1,600 s each on 16 vCPUs (AMD EPYC, Intel Xeon).", "a search for a fragment's poses among spectators with the learned potential PET-MAD (98 atoms): 828 s on 16 vCPUs (AMD EPYC).", "rev-vdW-DF2 search for a saddle and its ends in our DFT code, with the learned potential PET-MAD choosing the steps (98 atoms): 1,291 s on 16 vCPUs (AMD EPYC).", "r²SCAN+rVV10 single point on a slab in our DFT code, with a search for lower electronic states, 2 runs (96 to 98 atoms): 354 to 517 s each on 16 vCPUs (Intel Xeon).", "optB88-vdW single point on a slab in our DFT code, with a search for lower electronic states, 2 runs (96 to 98 atoms): 75 to 161 s each on 16 vCPUs (Intel Xeon).", "RPBE single point on a slab in our DFT code, with a search for lower electronic states, 2 runs (96 to 98 atoms): 63 to 71 s each on 16 vCPUs (Intel Xeon).", "rev-vdW-DF2 force constants of an adsorbate by finite differences in our DFT code (98 atoms): 215 s on 16 vCPUs (Intel Xeon)."]}